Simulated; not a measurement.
{"property": "capture of carriers at a defect's level", "host": "β-Ga₂O₃", "formula": "Ga2O3", "space_group": "C2/m", "defect": "C on a site of O next to Zn on a site of Ga", "symbol": "C_O–Zn_Ga", "level": "(+3/+2)", "lies_on": "site 2 of Ga's 2 kinds (6 O at a mean 2.00 Å in the crystal) and site 2 of O's 3 kinds (4 Ga at a mean 2.01 Å in the crystal)", "method": "Every value is calculated by DFT, and not measured, in our plane-wave PAW DFT code. Each is under its method's name: the screened hybrid HSE06; DD-r²SCAN, which is r²SCAN with a share of 1/ε∞ = 0.265 of unscreened exact exchange; the middle-range hybrid HISS; or plain r²SCAN, whose gap is too narrow. The cell has 170 sites, on r²SCAN's lattice, with one mean-value k-point and smooth cutoffs centred on 510 eV (HSE06 and HISS) and 540 eV (DD-r²SCAN and r²SCAN). Each charge's start came from a search of many sites, shapes and spins in r²SCAN and HSE06, on an earlier build. HSE06 relaxed those starts. To find two states that a downhill path joins, one charge's structure is then given the other charge and relaxed. Each method relaxed both states at those spins, and followed each along the line through the minima, with closed shells kept unpolarised. Lower electronic states were searched for at both minima's structures, and not at the other points. The points take a looser SCF tolerance than the default, which moved a test's energy by under 0.2 meV. Where the carrier leaves its orbital on the defect, the difference of the two curves is extended as a straight line. Levels have Kumagai and Oba's correction (Phys. Rev. B 89, 195205), and count from that method's own band edges. The ions beyond the cell are added, as a second vibration that a point charge displaces, to the relaxation energies, Huang–Rhys factors, light, barriers and cross-sections. Cross-sections follow Alkauskas, Yan and Van de Walle (Phys. Rev. B 90, 075202), on each method's anharmonic curves. All take HSE06's electron–phonon coupling with the bands within 26 meV of the edge, uncorrected for the cell's charge, and a point charge's Sommerfeld factor at HSE06's harmonic mean mass. That analysis is by our own code. There is no spin–orbit coupling, dispersion term, vibrational entropy or narrowing of the gap by vibrations.", "lab_check": {"result": "This kind missed most of the marks that were set before it was compared with measurements. Only its levels passed. The figures are HSE06's, mostly for Si, Ge and GaN, and no gate oxide or silicon nitride was checked.", "levels": "Passed in HSE06 and DD-r²SCAN, and missed in the other two. 55 of 57 were found, and missed by 0.13 eV on average (10% of the gap), and by up to 0.67. DD-r²SCAN's missed by 0.13, HISS's by 0.18 and r²SCAN's by 0.28. Differences within a host missed by 0.14 eV, which is 90% of their mean size, though those over 0.2 eV had the right sign in 93% of pairs. The only three in oxides (Ga₂O₃ and ZnO) were all about 0.4 eV too shallow (34 to 71% of their depth). HSE06's gaps of GaN and AlN are 8% too narrow, and the other hybrids' 5 to 16% too wide. Oxides' gaps may be further off.", "relaxation_energies": "Missed. 20 were too large by 0.17 eV on average (53% of the measured mean), as an offset and not a factor, and the other hybrids' were larger still. In GaN about 0.07 eV of that comes from how the measured ones are defined. Changes within a host were good to 28%, and those over 0.1 eV had the right sign in 96% of pairs. Ten phonon energies were 37% too low, largely as they leave out the ions beyond the cell.", "light": "Missed. All 16 energies were too low, by 0.45 eV on average (17%; DD-r²SCAN's missed by 12% and HISS's by 11%) and by up to 1.3 in ZnO, though changes over 0.2 eV within a host all had the right sign. Ten widths in GaN were within 11% on average, but their order was unreliable.", "cross_sections": "Missed badly. 30 of 44 got a value. The 16 that release under three times their relaxation energy were off by a median factor of 10, and by up to 10⁵. The other 14 were off by a median factor of about 6,000, and by up to 10¹⁰ or more, nearly all too low, as were all 7 at attractive centres.", "barriers": "Missed. The cross-sections' own had a value for only 11, which missed by 0.02 eV on average, or as much as their size. Of the 16 classical barriers on the curves, 8 were under 0.1 eV, and the rest were 0.12 to 2.3 eV. So a high barrier or a small cross-section here doesn't show that the real capture is slow."}, "known_error": "A random sample, of 69 levels of 25 defects, was repeated in HSE06 in a cell about twice as large, at one k-point. In gaps over 2 eV the levels moved by 0.3% of the gap on average, the relaxation energies by 1.5% of their mean and the barriers by 5% of theirs. In narrower gaps those were 1.3%, 7% and 27%, the last mostly in a few cases. Cross-sections typically moved under twofold, but at worst by over 10⁵ (in Ge). By the later, fuller set of those repeats, about one in nine distances between the minima, and one in seven Huang–Rhys factors, moved by 10% or more. Searching 26 crossings in all coordinates changed their barriers by about 20% of their mean, and lowered 5 by over 0.1 eV. In a small cell, VASP's HSE06 repeated 172 sums of the two relaxation energies to 0.3% of their mean in the wider gaps, and to 0.5% in the narrower. In one more it ended in another electronic state, and was 55% higher. A barrier that rests on an extended curve is rough. Searching 61 defects again, with three times the random moves, found a lower state at 7 of their 183 stable charges (4%).", "definitions": "Q is the mass-weighted distance along the straight line from the higher charge's minimum (x = 0) to the lower's (x = 1). A charge's relaxation energy is its energy at the other's structure above its own minimum. Its phonon energy is from the cell's curvature along Q about that minimum, and its Huang–Rhys factor counts the phonons in its relaxation. A barrier on the curves is the least classical energy at which the two states meet, with the carrier at its band's edge. Tunnelling or a crossing off the line can make a real activation energy far lower, and a repulsive centre's field adds to it. Marcus's is (released − λ)²/4λ, for the mean relaxation energy λ, where the two are within twofold. A capture is inverted if it releases more than the final charge's relaxation energy. Light's energies are vertical ones, between the level and that band's edge. They're given where they lie in the gap and both charges keep the carrier on the defect, and don't show that it glows. A width is at half height, for a Gaussian. It takes one vibration along the line for all those in the cell, and so is narrower than they would give wherever soft and stiff ones both take part. A cross-section is for direct capture by many phonons alone, into one final structure, and is the coefficient over √(3kT/m), with the density-of-states mass. It leaves out capture through excited or hydrogen-like states, other vibrations, Auger capture and light, so a real one can be far larger. The carrier is taken to be in its band, though many oxides trap holes by themselves. A host's atom between the sites, with an empty site beside it, has sometimes just swung aside by about 1 Å, with its bonds whole. A small v is a vacancy.", "notes_with_values_in_HSE06_unless_they_name_another_method": ["In this host HSE06 traps a hole with no defect, about 0.24 eV from its band's edge. So a defect binds one only by as much as its level is deeper than that.", "Some of these results are doubtful; see the notes after them."], "band_gap_eV": {"HSE06": 4.21, "DD-r²SCAN": 5.54, "HISS": 5.39, "r²SCAN": 3.02}, "level_above_valence_band_eV": {"HSE06": 2.95, "DD-r²SCAN": 3.62, "HISS": 3.59, "r²SCAN": 1.99}, "distance_between_the_minima_u½Å": {"HSE06": 3.02, "DD-r²SCAN": 3.04, "HISS": 3.09, "r²SCAN": 2.93}, "longest_move_of_an_atom_Å": {"HSE06": 0.29, "DD-r²SCAN": 0.28, "HISS": 0.27, "r²SCAN": 0.29}, "part_of_each_relaxation_energy_from_ions_beyond_the_cell_eV": 0.3, "states": [{"charge": 3, "net_spin_μB": 0, "structure_in_HSE06": "One C lies between the sites, with 2 O at 1.29 Å and 1 Ga at 2.08 Å. One Zn lies 0.96 Å from a 6-fold site of Ga, with 4 O at 1.84 to 2.32 Å. A 4-fold site of O is empty, 1.85 Å from the C and 2.57 Å from the Zn. Those two atoms are 2.56 Å apart. Of the host's other atoms, these have drawn apart: Ga–O from 1.94 to 2.71 Å and Ga–O from 1.94 to 2.71 Å.", "relaxation_energy_eV": {"HSE06": 1.57, "DD-r²SCAN": 1.65, "HISS": 1.71, "r²SCAN": 1.41}, "phonon_energy_meV": {"HSE06": 34, "DD-r²SCAN": 35, "HISS": 35, "r²SCAN": 34}, "Huang_Rhys_factor": {"HSE06": 41.0, "DD-r²SCAN": 42.0, "HISS": 44.0, "r²SCAN": 37.0}}, {"charge": 2, "net_spin_μB": 1, "structure_in_HSE06": "One C lies between the sites, with 2 O at 1.37 to 1.38 Å, 1 Ga at 2.06 Å and 1 Zn at 2.09 Å. One Zn lies 0.76 Å from a 6-fold site of Ga, with 3 O at 1.88 to 1.95 Å and 1 C at 2.09 Å. A 4-fold site of O is empty, 1.66 Å from the C and 2.36 Å from the Zn. Those two atoms are 2.09 Å apart. Of the host's other atoms, these have drawn apart: Ga–O from 1.94 to 2.57 Å and Ga–O from 1.94 to 2.56 Å.", "relaxation_is_a_rough_one_from_an_extended_curve_in": "HSE06, DD-r²SCAN, HISS and r²SCAN", "relaxation_energy_eV": {"HSE06": 1.73, "DD-r²SCAN": 1.75, "HISS": 1.83, "r²SCAN": 1.57}, "phonon_energy_meV": {"HSE06": 40, "DD-r²SCAN": 40, "HISS": 41, "r²SCAN": 40}, "Huang_Rhys_factor": {"HSE06": 39.0, "DD-r²SCAN": 40.0, "HISS": 41.0, "r²SCAN": 36.0}}], "electron_capture": {"reaction": "C_O–Zn_Ga(+3) + e⁻ → C_O–Zn_Ga(+2)", "centre": "attractive", "energy_released_eV": {"HSE06": 1.25, "DD-r²SCAN": 1.93, "HISS": 1.8, "r²SCAN": 1.03}, "barrier_rests_on_an_extended_curve_in": "HSE06, DD-r²SCAN, HISS and r²SCAN", "barrier_on_the_curves_eV": {"HSE06": 0.03, "DD-r²SCAN": 0.0, "HISS": 0.0, "r²SCAN": 0.05}, "Marcus's_barrier_eV": {"HSE06": 0.02, "DD-r²SCAN": 0.01, "HISS": 0.0, "r²SCAN": 0.04}, "absorbed_light_that_frees_the_carrier_eV": {"HSE06": 2.82, "DD-r²SCAN": 3.58, "HISS": 3.5, "r²SCAN": 2.44}, "doubts_on_the_cross_section": "A value over 1.6e-13 cm² passes what s-wave scattering allows at 300 K, so it only shows that the capture is very fast.", "direct_multiphonon_cross_section_at_300_K_cm²": {"HSE06": 4.4e-14, "DD-r²SCAN": 1.5e-13, "HISS": 1.6e-13, "r²SCAN": 2.4e-14}, "its_range_among_the_hybrids_in_decades": 0.6, "in_HSE06": {"coupling_eV_per_u½Å": 0.028, "coupling_taken_at": "C_O–Zn_Ga(+2)", "Sommerfeld_factor_at_300_K": 23.0, "coefficient_at_300_K_cm³_per_s": 9.9e-07, "cross_section_cm²": {"150 K": 7.2e-14, "450 K": 3.2e-14}, "its_activation_energy_near_300_K_eV": -0.02}}, "hole_capture": {"reaction": "C_O–Zn_Ga(+2) + h⁺ → C_O–Zn_Ga(+3)", "centre": "repulsive", "energy_released_eV": {"HSE06": 2.95, "DD-r²SCAN": 3.62, "HISS": 3.59, "r²SCAN": 1.99}, "barrier_on_the_curves_eV": {"r²SCAN": 0.09}, "Marcus's_barrier_eV": {"HSE06": 0.26, "DD-r²SCAN": 0.54, "HISS": 0.47, "r²SCAN": 0.04}, "emitted_light_eV": {"HSE06": 1.39, "DD-r²SCAN": 1.96, "HISS": 1.89, "r²SCAN": 0.58}, "its_width_at_0_K_eV": {"HSE06": 0.58, "DD-r²SCAN": 0.6, "HISS": 0.61}, "doubts_on_the_cross_section": "In r²SCAN the curves cross close to the minimum at which the coupling was taken, where a coupling that is linear in the move vanishes, so the cross-section may be off tenfold or more, mostly by being too small. A point charge overstates the repulsion of so heavy or weakly screened a carrier.", "direct_multiphonon_cross_section_at_300_K_cm²": {"HSE06": "under 1e-24", "DD-r²SCAN": "under 1e-24", "HISS": "under 1e-24", "r²SCAN": "under 1e-24"}, "in_HSE06": {"coupling_eV_per_u½Å": 0.0091, "coupling_taken_at": "C_O–Zn_Ga(+2)", "Sommerfeld_factor_at_300_K": 2.8e-09}}, "agreement_between_methods": {"the_level_lies": {"in the gap's upper half": "HSE06, DD-r²SCAN, HISS and r²SCAN"}, "the_lower_barrier_on_the_curves_is": {"the electron's": "HSE06, DD-r²SCAN and HISS", "neither, within 0.05 eV or both too high": "r²SCAN"}, "the_electron's_capture_is": {"not inverted": "HSE06, HISS and r²SCAN", "inverted": "DD-r²SCAN"}, "the_hole's_capture_is": {"inverted": "HSE06, DD-r²SCAN, HISS and r²SCAN"}, "range_of_λ_among_the_hybrids_as_percent_of_its_mean": 7}, "atoms_in_HSE06": {"orbital_that_takes_the_carrier": "By Löwdin's projections at x = 0.5 and one k-point, which can make like atoms differ, it has 44% on C1 (mostly p), 12% on O1 (mostly p) and 12% on O2 (mostly p), and 1% on the half of the atoms that is furthest from the defect.", "bonds_and_near_distances_that_change_most_Å_from_+3_to_+2": ["C1–Zn1 2.558 → 2.091", "O7–Zn1 2.318 → 2.599", "O1–C1 1.285 → 1.374", "O2–C1 1.289 → 1.377", "Ga5–O1 1.968 → 1.899", "Ga4–O2 1.958 → 1.893"], "columns": "atom | place at x = 0, in Å from the defect's middle | move to x = 1, in Å | moments at x = 0 and 1, in μB | Bader charges likewise", "nearest_atoms": ["C1 | 0.41 0.00 -1.15 | -0.12 0.00 0.26 | 0.00 0.37 | 1.26 0.65", "Zn1 | -1.49 -0.01 0.56 | 0.21 0.00 -0.07 | 0.00 0.12 | 1.33 1.29", "O1 | -0.14 1.12 -1.48 | -0.04 0.06 0.06 | 0.00 0.15 | -1.30 -1.25", "O2 | -0.14 -1.12 -1.47 | -0.04 -0.06 0.05 | 0.00 0.14 | -1.30 -1.25", "O3 | -2.85 0.01 -0.67 | 0.02 0.00 0.11 | 0.00 0.00 | -1.32 -1.32", "O4 | -0.95 -1.64 1.40 | -0.02 -0.03 0.04 | 0.00 0.02 | -1.32 -1.33", "O5 | -0.96 1.64 1.40 | -0.02 0.03 0.04 | 0.00 0.02 | -1.32 -1.33", "Ga1 | 2.48 -0.01 -0.88 | -0.12 0.00 -0.01 | 0.00 0.07 | 1.83 1.79", "O6 | 2.11 -0.01 -2.68 | 0.03 0.00 -0.03 | 0.00 0.03 | -1.31 -1.34", "Ga2 | 0.89 1.69 2.14 | -0.02 0.00 0.01 | 0.00 0.00 | 2.01 2.01", "O7 | -3.16 -0.01 2.17 | -0.06 0.00 0.05 | 0.00 0.00 | -1.34 -1.34", "Ga3 | 0.89 -1.70 2.16 | -0.02 0.00 0.00 | 0.00 0.00 | 2.01 2.01", "O8 | 0.60 0.00 3.03 | -0.01 0.00 0.01 | 0.00 0.00 | -1.33 -1.33", "Ga4 | -0.94 -1.48 -3.22 | 0.05 0.02 0.07 | 0.00 0.01 | 1.98 1.98", "Ga5 | -0.95 1.48 -3.23 | 0.05 -0.01 0.08 | 0.00 0.01 | 1.98 1.98"]}, "curves_in_HSE06": {"columns": "x | Q in u½Å | the cell's energy in eV above its own minimum, of C_O–Zn_Ga(+3) | of C_O–Zn_Ga(+2). Brackets mark a point that the curve leaves out, as one charge's electrons are changing their state there or before it, and a dash one that wasn't obtained.", "points": ["-1.45 | -4.37 | 2.593 | (3.609)", "-1.05 | -3.18 | 1.395 | (2.400)", "-0.69 | -2.07 | 0.598 | (1.594)", "-0.33 | -1.00 | 0.140 | (1.124)", "0.00 | 0.00 | 0.000 | (0.953)", "0.25 | 0.75 | 0.079 | (0.785)", "0.50 | 1.51 | 0.317 | 0.389", "0.75 | 2.26 | 0.712 | 0.103", "1.00 | 3.02 | 1.269 | 0.000", "1.29 | 3.91 | 2.148 | 0.167", "1.55 | 4.68 | 3.155 | 0.633", "1.79 | 5.41 | 4.394 | 1.446", "2.02 | 6.09 | 5.923 | 2.661"]}, "host_crystal": {"primitive_cell_Å": ["0.0000 3.0398 0.0000", "-1.3888 0.0000 5.6410", "6.1283 -1.5199 0.0022"], "supercell_matrix": [[-2, -2, -1], [-4, 1, 0], [1, -1, -2]], "nearest_image_Å": 12.6, "means_over_directions_in_r²SCAN": {"optical_permittivity": 3.78, "static_permittivity": 11.0, "mean_longitudinal_optical_phonon_meV": 80}, "masses_of_one_band_and_valley_in_HSE06": {"electron": {"density_of_states": 0.27, "harmonic_mean": 0.27}, "hole": {"density_of_states": 3.7, "harmonic_mean": 3.6}}}, "notes_on_the_results": {"notes_with_values_in_HSE06_unless_they_name_another_method": ["This C_O–Zn_Ga(+3) lies 0.47 eV above the lowest that was found at that charge, which lies on site 1 of Ga's 2 kinds (4 O at a mean 1.84 Å in the crystal) and site 3 of O's 3 kinds (3 Ga at a mean 1.87 Å in the crystal). The level between the two charges' lowest states, which needs a change of site, is at 3.42 eV from the valence band's edge.", "In C_O–Zn_Ga(+3), C has left its site.", "In C_O–Zn_Ga(+2), C has left its site.", "C_O–Zn_Ga(+2) is never the lowest charge (a negative U), by at least 0.48 eV: +3 and 0 are equal at 2.94 eV from the valence band's edge, though their lowest states and its own aren't all on one kind of site.", "In HSE06 the carrier changes its orbital on the defect between the minima. The curves keep to one orbital, so barriers beyond that change are less sure."]}, "run_times": ["HSE06 relaxation and search for lower electronic states in our DFT code, 4 runs (170 atoms): 27 to 32 s each on one H100.", "HSE06 in our DFT code: both charges' relaxations, the points of both curves, and the searches for lower electronic states (170 atoms): 184 s on one H100.", "HSE06 relaxation of the perfect supercell, and band edges in the primitive cell, in our DFT code (170 atoms): 19 s on one H200.", "HSE06 electron–phonon couplings with the band edges in our DFT code (170 atoms): 123 s on one H100.", "DD-r²SCAN in our DFT code: both charges' relaxations, the points of both curves, and the searches for lower electronic states (170 atoms): 254 s on one H100.", "DD-r²SCAN relaxation of the perfect supercell, and band edges in the primitive cell, in our DFT code (170 atoms): 17 s on one H200.", "HISS in our DFT code: both charges' relaxations, the points of both curves, and the searches for lower electronic states (170 atoms): 462 s on one H100.", "HISS relaxation of the perfect supercell, and band edges in the primitive cell, in our DFT code (170 atoms): 51 s on one H200.", "r²SCAN in our DFT code: both charges' relaxations, the points of both curves, and the searches for lower electronic states (170 atoms): 821 s on 32 vCPUs (Intel Xeon 6975P-C).", "r²SCAN relaxation of the perfect supercell, and band edges in the primitive cell, in our DFT code (170 atoms): 20 s on 32 vCPUs (AMD EPYC)."]}